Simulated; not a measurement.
{"formula": "Ti6O11", "space_group": "P-1", "property": "magnetic ground state among collinear orders", "method": {"name": "r²SCAN+U (U = 1.4 eV on Ti)", "program": "dft", "known_error": "On oxides and halides with a U in our tests, it told rightly whether a magnet has a net moment or is an antiferromagnet in 158 of 184, missed measured ordered moments by 0.3 μB on average, and gave an order to 10 of 11 that really have none."}, "notes": ["The moments are spins alone, and a site's is that within a sphere whose radius is about 0.4 of its atom's shortest bond.", "A label such as Ti1 counts that element's sites, in the structure's order.", "A U can give moments to a compound with one d electron that really has none, as it does the metal SrVO₃, and VO₂, whose ions really pair."], "caution": "Some of these results are doubtful; see the notes after them.", "structure": {"cell": {"a": 5.602, "b": 7.152, "c": 9.72, "alpha": 89.72, "beta": 79.41, "gamma": 71.28}, "sites": [["Ti", "2i", 0.1783, 0.3033, 0.0684], ["Ti", "2i", 0.1863, 0.801, 0.0638], ["Ti", "2i", 0.2269, 0.3659, 0.4175], ["Ti", "2i", 0.2213, 0.8651, 0.4183], ["Ti", "2i", 0.3095, 0.4317, 0.7593], ["Ti", "2i", 0.3164, 0.9355, 0.7552], ["O", "2i", 0.0038, 0.6035, 0.1074], ["O", "2i", 0.0519, 0.9269, 0.2433], ["O", "2i", 0.1023, 0.1465, 0.473], ["O", "2i", 0.1218, 0.484, 0.6128], ["O", "2i", 0.1908, 0.6999, 0.856], ["O", "2i", 0.2156, 0.0331, 0.9645], ["O", "2i", 0.3486, 0.2357, 0.2197], ["O", "2i", 0.369, 0.5774, 0.3467], ["O", "2i", 0.4014, 0.8032, 0.5775], ["O", "2i", 0.4337, 0.1445, 0.7043], ["O", "2i", 0.4814, 0.328, 0.9302]], "relaxed_in": "r²SCAN+U (U = 1.4 eV on Ti)", "starting_structure": "a measured one from the Crystallography Open Database"}, "values": {"magnetic_order": "antiferromagnetic", "kind_of_order_is_decided_in_this_method": false, "net_moment_μB_per_formula_unit": 0.0, "site_moments_μB": {"Ti1": [0.55, -0.55], "Ti3": [0.35, -0.35], "Ti4": [0.34, -0.34], "Ti5": [0.09, -0.09]}, "list_of_orders": [{"order": "the ground state's order (spins opposed in none of the Ti4–Ti4 pairs at 2.81 Å, all of the Ti1–Ti1 pairs at 3.32 Å, none of the Ti1–Ti3 pairs at 3.50 Å, none of the Ti3–Ti4 pairs at 3.56 Å, none at 3.59 Å and none at 3.65 Å)", "energy_meV_per_magnetic_atom": -2.6}, {"order": "spins opposed in none of the Ti4–Ti4 pairs at 2.81 Å, all of the Ti1–Ti1 pairs at 3.32 Å, half of the Ti1–Ti3 pairs at 3.50 Å, none of the Ti3–Ti4 pairs at 3.56 Å, none at 3.59 Å and none at 3.65 Å", "energy_meV_per_magnetic_atom": -1.7}, {"order": "spins opposed in none of the Ti4–Ti4 pairs at 2.81 Å, all of the Ti1–Ti1 pairs at 3.32 Å, none of the Ti1–Ti3 pairs at 3.50 Å, half of the Ti3–Ti4 pairs at 3.56 Å, half at 3.59 Å and half at 3.65 Å", "energy_meV_per_magnetic_atom": -1.0}, {"order": "parallel spins", "energy_meV_per_magnetic_atom": 0}, {"order": "spins opposed in all of the Ti4–Ti4 pairs at 2.81 Å, none of the Ti1–Ti1 pairs at 3.32 Å, none of the Ti1–Ti3 pairs at 3.50 Å, none of the Ti3–Ti4 pairs at 3.56 Å, all at 3.59 Å and all at 3.65 Å", "energy_meV_per_magnetic_atom": 43}]}, "ground_state": {"method": "r²SCAN+U", "program": "dft", "energy_above_hull_meV_per_atom": 2}, "notes_on_the_results": {"notes": ["By their coarse meshes of k-points, the list's energies can be several meV off.", "The magnetic order is undecided, since the lowest states are too close to rank with confidence. One of them has a net moment of 1.0 μB per formula unit, and the values are for another. Spins are parallel out to 2.85 Å, and opposed in all of the Ti1–Ti1 pairs at 3.32 Å and in none of the Ti1–Ti3 pairs at 3.50 Å.", "This is the lowest state found from 44 collinear starts. The list's distances and energies, per magnetic atom, are from rougher runs with fewer k-points, on the structure relaxed from parallel spins. With the full k-points, and relaxed only where that promised a gain, this state lies 2.6 meV per magnetic atom below parallel spins. In the rougher runs, an opposed order at −0.9 meV per magnetic atom has a gap in r²SCAN+U that is 0.18 eV wider than parallel spins'. The list leaves out further states, from −0.9 up. The atoms that count as magnetic here are half of the Ti.", "The electrons with a U may settle in several states, and this is the lowest that a search found in this cell."]}}